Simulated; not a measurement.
{"material": "amorphous B₂O₃ on InAlAs₂", "family": "amorphous insulators on silicon, germanium and other cubic channels", "design": {"channel": "InAlAs2", "host": "B", "guest": null, "share": 0.2, "nitrogen": 0}, "what": "one periodic stack of amorphous B₂O₃ and InAlAs₂(001), with two interfaces", "formula": "Al24In24As40B72O120", "method": "A stack is periodic, with two abrupt interfaces on InAlAs₂(001), and has no native oxide, interlayer, hydrogen or fixed charge. Both of the channel's faces end in Al and In. The insulator has just enough extra anions to take the electrons of the faces' cut bonds. The channel is an unstrained, ordered cell of eight atoms, and not a random alloy. The insulator was melted and quenched between the faces by the learned potential PET-MAD, with every mass set to 25 u, under restraints that keep the channel whole, its back bonds free of anions, the anions apart and the film unpolarised. Then r²SCAN relaxed it for up to about eight steps at one k-point, with the channel's inner planes held, and lined up the two sides by the potentials at their atoms. The insulator's edges are medians over 6 cells of the glass alone, which PET-MAD quenched and r²SCAN relaxed. They are from PBE0 with 1/ε∞ of exact exchange, in one snapshot of PET-MAD's zero-point and 300 K vibrations. The channel's edges are HSE06's at r²SCAN's lattice, with the valence edge raised as spin–orbit coupling raises r²SCAN's. The code is our DFT code, but for the channel's lattice and spin–orbit shift and the glass's ε∞, which are VASP's.", "check_against_measurements": {"summary": "This method failed its check, against internal photoemission from one group on 12 channels and photoemission from seven groups on silicon. Between channels, a change in the insulator's conduction edge over the channel's valence edge was 0.68 eV off (root mean square), where 0.5 was allowed and predicting no change gives 0.70. A change of insulator was 0.69 eV off for electrons, against 0.64, and 0.87 for holes, against 0.92. Without silica, both were about twice as far off as predicting no change. Against internal photoemission, the conduction edges of insulators other than silica lay 0.5 eV too low on silicon, on average, and 0.5 eV too high on germanium. Barriers for holes were 0.7 eV too high on average, and Al₂O₃'s and HfO₂'s on silicon 0.9 to 2.3 eV too high. Nine of the alloy channels weren't compared, SiGe among them. The channel's gap, which the barrier for electrons subtracts, is unchecked, as are the density, the permittivity and the bonds.", "properties": {}}, "caveats": ["The potential feels no long-range field, and it sets where the ions near the interface end up, and so the interface's dipole. Melting eight pairs again in r²SCAN moved their mean barriers by up to 0.7 eV, and the standard errors leave that out.", "A stack has a gap if r²SCAN gives it over 0.3 eV at its one k-point. The others are averaged in, and the mean is unsound if they are the majority.", "By our own rule, a cell is partly crystallised if its cations' strongest Bragg peak is over half a perfect crystal's. Glassy ones have 0.15 to 0.4 of it, and some lie between.", "The hybrid's gaps of these glasses can miss those of real films by about 2 eV either way. Silica's is 9.9 eV against a measured 8.9 (Afanas'ev and Stesmans, 2000)."], "this_stack": {"electron_barrier_ev": 4.197, "hole_barrier_ev": 4.825, "r2scan_gap_at_one_k_point_ev": 1.903}, "mean_of_all_stacks": {"electron_barrier_ev": 4.237, "hole_barrier_ev": 4.786, "percent_with_a_gap": 100.0}, "partly_crystallised": false, "strongest_bragg_peak_of_the_cations": 0.099, "mean_atom_of_the_channel_faces": {"bonds_to_insulator_anions": 2.312, "bonds_to_insulator_cations": 0.188, "bonds_along_the_face": 0.0, "share_with_under_four_bonds": 0.125}, "largest_force_left_ev_angstrom": 0.207, "quench_ps": 13.8, "structure_from_learned_potential": {"lattice_angstrom": [[11.771, 0.0, 0.0], [0.0, 11.771, 0.0], [0.0, 0.0, 35.95]], "sites_fractional": [["Al", 0.0221, 0.0034, 0.4085], ["In", 0.2562, 0.2529, 0.4047], ["Al", 0.9431, 0.5103, 0.427], ["In", 0.2784, 0.7641, 0.409], ["Al", 0.4912, 0.9923, 0.4105], ["In", 0.7466, 0.2265, 0.3997], ["Al", 0.4963, 0.5034, 0.4095], ["In", 0.7289, 0.7166, 0.3989], ["As", 0.1051, 0.3784, 0.372], ["As", 0.3925, 0.1226, 0.3665], ["As", 0.1205, 0.8652, 0.3692], ["As", 0.3887, 0.6243, 0.3656], ["As", 0.6138, 0.3732, 0.3682], ["As", 0.8984, 0.1134, 0.3654], ["As", 0.6036, 0.8684, 0.3671], ["As", 0.8971, 0.6165, 0.3671], ["Al", 0.0082, 0.2544, 0.3277], ["In", 0.2509, 0.0004, 0.3279], ["Al", 0.0025, 0.7482, 0.3269], ["In", 0.2422, 0.4923, 0.3289], ["Al", 0.5001, 0.2487, 0.3266], ["In", 0.7461, 0.9937, 0.3274], ["Al", 0.4971, 0.748, 0.3249], ["In", 0.7511, 0.4972, 0.3271], ["As", 0.1142, 0.125, 0.2865], ["As", 0.3858, 0.375, 0.2865], ["As", 0.1142, 0.625, 0.2865], ["As", 0.3858, 0.875, 0.2865], ["As", 0.6142, 0.125, 0.2865], ["As", 0.8858, 0.375, 0.2865], ["As", 0.6142, 0.625, 0.2865], ["As", 0.8858, 0.875, 0.2865], ["Al", 0.0, 0.0, 0.2456], ["In", 0.25, 0.25, 0.2456], ["Al", 0.0, 0.5, 0.2456], ["In", 0.25, 0.75, 0.2456], ["Al", 0.5, 0.0, 0.2456], ["In", 0.75, 0.25, 0.2456], ["Al", 0.5, 0.5, 0.2456], ["In", 0.75, 0.75, 0.2456], ["As", 0.1142, 0.375, 0.2046], ["As", 0.3858, 0.125, 0.2046], ["As", 0.1142, 0.875, 0.2046], ["As", 0.3858, 0.625, 0.2046], ["As", 0.6142, 0.375, 0.2046], ["As", 0.8858, 0.125, 0.2046], ["As", 0.6142, 0.875, 0.2046], ["As", 0.8858, 0.625, 0.2046], ["Al", 0.0, 0.25, 0.1637], ["In", 0.25, 0.0, 0.1637], ["Al", 0.0, 0.75, 0.1637], ["In", 0.25, 0.5, 0.1637], ["Al", 0.5, 0.25, 0.1637], ["In", 0.75, 0.0, 0.1637], ["Al", 0.5, 0.75, 0.1637], ["In", 0.75, 0.5, 0.1637], ["As", 0.1142, 0.125, 0.1228], ["As", 0.3858, 0.375, 0.1228], ["As", 0.1142, 0.625, 0.1228], ["As", 0.3858, 0.875, 0.1228], ["As", 0.6142, 0.125, 0.1228], ["As", 0.8858, 0.375, 0.1228], ["As", 0.6142, 0.625, 0.1228], ["As", 0.8858, 0.875, 0.1228], ["Al", 0.9993, 0.9969, 0.0823], ["In", 0.2459, 0.2549, 0.0807], ["Al", 0.9942, 0.5016, 0.0803], ["In", 0.2562, 0.7424, 0.082], ["Al", 0.5075, 0.9947, 0.0841], ["In", 0.7602, 0.241, 0.0802], ["Al", 0.5016, 0.4987, 0.0832], ["In", 0.7504, 0.7448, 0.0789], ["As", 0.1057, 0.373, 0.0389], ["As", 0.4008, 0.1279, 0.0437], ["As", 0.11, 0.8632, 0.0416], ["As", 0.3922, 0.6168, 0.0396], ["As", 0.6132, 0.3742, 0.0441], ["As", 0.9052, 0.121, 0.0382], ["As", 0.5954, 0.865, 0.0406], ["As", 0.8888, 0.6241, 0.0364], ["Al", 0.9839, 0.3004, 0.9838], ["In", 0.2759, 0.9763, 0.0145], ["Al", 0.0592, 0.7641, 0.9811], ["In", 0.2325, 0.5161, 0.0003], ["Al", 0.5316, 0.2343, 0.0017], ["In", 0.7435, 0.9972, 0.0117], ["Al", 0.4548, 0.7343, 0.9855], ["In", 0.7503, 0.4867, 0.0006], ["O", 0.818, 0.6991, 0.6562], ["O", 0.2845, 0.579, 0.7359], ["B", 0.1781, 0.8266, 0.7613], ["O", 0.4631, 0.4858, 0.7519], ["B", 0.6089, 0.3314, 0.6352], ["O", 0.9779, 0.9642, 0.5413], ["O", 0.2243, 0.0414, 0.5882], ["O", 0.835, 0.7488, 0.9149], ["O", 0.7841, 0.2369, 0.7938], ["O", 0.5642, 0.9594, 0.4545], ["O", 0.1246, 0.3009, 0.7268], ["O", 0.1358, 0.8714, 0.5672], ["O", 0.5853, 0.8849, 0.9139], ["B", 0.0255, 0.5316, 0.6987], ["B", 0.4523, 0.2038, 0.6164], ["O", 0.4671, 0.716, 0.6821], ["O", 0.1484, 0.7312, 0.7415], ["B", 0.0321, 0.3123, 0.8151], ["B", 0.6039, 0.4772, 0.9248], ["B", 0.7178, 0.3988, 0.501], ["B", 0.4415, 0.2437, 0.7953], ["B", 0.3778, 0.5686, 0.7561], ["B", 0.3612, 0.6374, 0.4776], ["O", 0.7399, 0.2361, 0.9295], ["O", 0.3429, 0.5214, 0.894], ["B", 0.3109, 0.1145, 0.58], ["O", 0.8127, 0.565, 0.4444], ["B", 0.5172, 0.9615, 0.4973], ["B", 0.8728, 0.0062, 0.5347], ["B", 0.3362, 0.4558, 0.4463], ["O", 0.2318, 0.4418, 0.4604], ["O", 0.0538, 0.3733, 0.7839], ["O", 0.4864, 0.1637, 0.7798], ["B", 0.0898, 0.2519, 0.6944], ["B", 0.0605, 0.7577, 0.8093], ["O", 0.6034, 0.9788, 0.5781], ["B", 0.7037, 0.8979, 0.8372], ["B", 0.3918, 0.8083, 0.5942], ["B", 0.8192, 0.1655, 0.7661], ["O", 0.0111, 0.7212, 0.6404], ["O", 0.688, 0.2546, 0.6463], ["O", 0.6156, 0.5818, 0.6776], ["B", 0.2811, 0.7835, 0.9622], ["B", 0.6032, 0.8389, 0.7791], ["O", 0.3677, 0.9165, 0.428], ["O", 0.9324, 0.5886, 0.9363], ["B", 0.536, 0.3453, 0.5279], ["B", 0.681, 0.6454, 0.7944], ["O", 0.9324, 0.8251, 0.9679], ["O", 0.0592, 0.1985, 0.9595], ["O", 0.114, 0.3041, 0.6609], ["O", 0.9449, 0.9308, 0.4433], ["B", 0.0522, 0.5567, 0.5325], ["O", 0.6165, 0.5488, 0.7947], ["B", 0.3344, 0.9355, 0.4662], ["O", 0.6657, 0.1767, 0.9879], ["O", 0.2873, 0.2689, 0.8643], ["B", 0.9903, 0.835, 0.6345], ["B", 0.8612, 0.8651, 0.448], ["B", 0.8175, 0.3083, 0.8214], ["O", 0.3947, 0.6209, 0.5133], ["O", 0.4899, 0.2494, 0.5409], ["O", 0.6265, 0.1003, 0.4179], ["O", 0.6178, 0.4437, 0.8882], ["B", 0.3854, 0.4852, 0.9266], ["O", 0.1249, 0.8425, 0.7944], ["O", 0.7788, 0.6504, 0.8141], ["O", 0.5412, 0.8899, 0.7527], ["B", 0.3218, 0.9016, 0.719], ["O", 0.3033, 0.8212, 0.6925], ["O", 0.3931, 0.3325, 0.8111], ["B", 0.8102, 0.1198, 0.4826], ["B", 0.6641, 0.3556, 0.8687], ["O", 0.3636, 0.0974, 0.5465], ["B", 0.0247, 0.9036, 0.5698], ["O", 0.33, 0.6779, 0.96], ["B", 0.0759, 0.6312, 0.8631], ["B", 0.016, 0.5395, 0.957], ["O", 0.7616, 0.125, 0.6893], ["O", 0.7401, 0.3717, 0.8411], ["O", 0.0909, 0.6136, 0.9755], ["O", 0.8052, 0.8443, 0.833], ["O", 0.6227, 0.5821, 0.4245], ["O", 0.3322, 0.8772, 0.5717], ["B", 0.7468, 0.2376, 0.9672], ["B", 0.927, 0.9154, 0.6951], ["B", 0.3848, 0.784, 0.6678], ["O", 0.8316, 0.8512, 0.7007], ["B", 0.1728, 0.2409, 0.8655], ["O", 0.4658, 0.7361, 0.5775], ["B", 0.5216, 0.6395, 0.5857], ["B", 0.457, 0.5349, 0.5293], ["B", 0.2305, 0.9313, 0.5755], ["O", 0.1157, 0.68, 0.8316], ["B", 0.6154, 0.5464, 0.6415], ["O", 0.514, 0.5486, 0.5619], ["O", 0.3608, 0.859, 0.9793], ["O", 0.1171, 0.2526, 0.8323], ["O", 0.6266, 0.2449, 0.8762], ["O", 0.692, 0.4885, 0.9478], ["O", 0.9443, 0.5543, 0.6727], ["B", 0.8396, 0.8135, 0.9467], ["O", 0.4065, 0.9164, 0.494], ["O", 0.8134, 0.2164, 0.4603], ["O", 0.5205, 0.0843, 0.505], ["O", 0.5807, 0.746, 0.9616], ["O", 0.0408, 0.2698, 0.5955], ["O", 0.9504, 0.9915, 0.7229], ["O", 0.4428, 0.2722, 0.9658], ["O", 0.9923, 0.9086, 0.6641], ["B", 0.6317, 0.9805, 0.8972], ["O", 0.97, 0.6619, 0.8757], ["O", 0.6944, 0.974, 0.8661], ["O", 0.8331, 0.3791, 0.4985], ["O", 0.9285, 0.3188, 0.8319], ["B", 0.6989, 0.0811, 0.7184], ["O", 0.5951, 0.0382, 0.7104], ["O", 0.6474, 0.7337, 0.7718], ["O", 0.3107, 0.4194, 0.9501], ["B", 0.2062, 0.0813, 0.4528], ["O", 0.0215, 0.428, 0.9618], ["O", 0.2258, 0.9771, 0.4699], ["B", 0.5802, 0.6938, 0.6801], ["O", 0.0638, 0.5526, 0.4505], ["O", 0.4074, 0.9789, 0.7144], ["O", 0.2522, 0.9072, 0.7493], ["O", 0.4655, 0.4291, 0.5138], ["O", 0.8724, 0.1062, 0.5131], ["O", 0.2605, 0.4541, 0.8395], ["O", 0.9642, 0.8787, 0.6007], ["O", 0.1468, 0.5605, 0.8828], ["O", 0.2895, 0.7136, 0.4643], ["B", 0.9691, 0.1048, 0.7224], ["O", 0.2557, 0.2231, 0.9479], ["O", 0.8311, 0.3019, 0.9837], ["O", 0.706, 0.0599, 0.6292], ["O", 0.6177, 0.0813, 0.9152], ["B", 0.8439, 0.7473, 0.8165], ["B", 0.7702, 0.7758, 0.6797], ["B", 0.0597, 0.3775, 0.7462], ["B", 0.9278, 0.6571, 0.6559], ["B", 0.1393, 0.5042, 0.4732], ["O", 0.5864, 0.6312, 0.6166], ["B", 0.6492, 0.0362, 0.4485], ["O", 0.1113, 0.096, 0.4304], ["O", 0.6436, 0.4405, 0.631], ["O", 0.4979, 0.3053, 0.6273], ["O", 0.7771, 0.9544, 0.5459], ["B", 0.6598, 0.1863, 0.9064], ["O", 0.744, 0.0337, 0.4697], ["O", 0.663, 0.4528, 0.4718], ["B", 0.144, 0.2121, 0.935], ["O", 0.9491, 0.7475, 0.8016], ["O", 0.4936, 0.4998, 0.9377], ["O", 0.1269, 0.5864, 0.6977], ["O", 0.926, 0.1732, 0.7506], ["O", 0.7401, 0.0891, 0.7537], ["O", 0.3421, 0.1988, 0.6046], ["B", 0.512, 0.5528, 0.7794], ["O", 0.6002, 0.9021, 0.518], ["B", 0.2483, 0.5134, 0.872], ["O", 0.6153, 0.8898, 0.8133], ["B", 0.3135, 0.3504, 0.8381], ["B", 0.8638, 0.3245, 0.4665], ["O", 0.0322, 0.1524, 0.6942], ["O", 0.655, 0.7813, 0.6837], ["O", 0.513, 0.1049, 0.6171], ["O", 0.7404, 0.8719, 0.9566], ["O", 0.7811, 0.7961, 0.45], ["B", 0.6316, 0.831, 0.9435], ["O", 0.3712, 0.8115, 0.6317], ["O", 0.1747, 0.8185, 0.956], ["O", 0.2825, 0.1664, 0.4539], ["O", 0.4042, 0.552, 0.4517], ["B", 0.6105, 0.0493, 0.6078], ["B", 0.4574, 0.1419, 0.5301], ["O", 0.1215, 0.2069, 0.8974], ["B", 0.7043, 0.5331, 0.4477], ["O", 0.6535, 0.3553, 0.5284], ["O", 0.424, 0.6323, 0.7856], ["B", 0.6603, 0.946, 0.5467], ["B", 0.1891, 0.6357, 0.7252], ["O", 0.9845, 0.6058, 0.5523], ["O", 0.9188, 0.3651, 0.437], ["O", 0.3888, 0.3888, 0.4209], ["B", 0.0765, 0.2832, 0.627], ["O", 0.9991, 0.4582, 0.7272], ["B", 0.5157, 0.9724, 0.7277], ["B", 0.338, 0.3004, 0.9547], ["O", 0.1291, 0.5057, 0.5116], ["B", 0.9141, 0.6646, 0.9087], ["B", 0.7157, 0.1461, 0.6548]]}, "structure_after_r2scan": {"lattice_angstrom": [[11.771, 0.0, 0.0], [0.0, 11.771, 0.0], [0.0, 0.0, 35.95]], "sites_fractional": [["Al", 0.0199, 0.0174, 0.4081], ["In", 0.2576, 0.265, 0.4056], ["Al", 0.9183, 0.5378, 0.4313], ["In", 0.2717, 0.7781, 0.4072], ["Al", 0.4921, 0.0, 0.4116], ["In", 0.7435, 0.2353, 0.3989], ["Al", 0.4829, 0.5182, 0.4109], ["In", 0.7222, 0.7304, 0.3991], ["As", 0.1027, 0.3831, 0.3728], ["As", 0.3913, 0.1303, 0.3678], ["As", 0.1132, 0.8745, 0.3689], ["As", 0.3793, 0.6322, 0.365], ["As", 0.6059, 0.3808, 0.3702], ["As", 0.8956, 0.123, 0.365], ["As", 0.598, 0.8765, 0.3665], ["As", 0.8889, 0.6245, 0.3687], ["Al", 0.0114, 0.2583, 0.3274], ["In", 0.253, 0.0042, 0.3281], ["Al", 0.0014, 0.7494, 0.3272], ["In", 0.24, 0.4914, 0.3286], ["Al", 0.5009, 0.2509, 0.3268], ["In", 0.7476, 0.9965, 0.3275], ["Al", 0.4965, 0.7488, 0.3249], ["In", 0.7495, 0.4977, 0.3281], ["As", 0.1142, 0.125, 0.2865], ["As", 0.3858, 0.375, 0.2865], ["As", 0.1142, 0.625, 0.2865], ["As", 0.3858, 0.875, 0.2865], ["As", 0.6142, 0.125, 0.2865], ["As", 0.8858, 0.375, 0.2865], ["As", 0.6142, 0.625, 0.2865], ["As", 0.8858, 0.875, 0.2865], ["Al", 0.0, 0.0, 0.2456], ["In", 0.25, 0.25, 0.2456], ["Al", 0.0, 0.5, 0.2456], ["In", 0.25, 0.75, 0.2456], ["Al", 0.5, 0.0, 0.2456], ["In", 0.75, 0.25, 0.2456], ["Al", 0.5, 0.5, 0.2456], ["In", 0.75, 0.75, 0.2456], ["As", 0.1142, 0.375, 0.2046], ["As", 0.3858, 0.125, 0.2046], ["As", 0.1142, 0.875, 0.2046], ["As", 0.3858, 0.625, 0.2046], ["As", 0.6142, 0.375, 0.2046], ["As", 0.8858, 0.125, 0.2046], ["As", 0.6142, 0.875, 0.2046], ["As", 0.8858, 0.625, 0.2046], ["Al", 0.0, 0.25, 0.1637], ["In", 0.25, 0.0, 0.1637], ["Al", 0.0, 0.75, 0.1637], ["In", 0.25, 0.5, 0.1637], ["Al", 0.5, 0.25, 0.1637], ["In", 0.75, 0.0, 0.1637], ["Al", 0.5, 0.75, 0.1637], ["In", 0.75, 0.5, 0.1637], ["As", 0.1142, 0.125, 0.1228], ["As", 0.3858, 0.375, 0.1228], ["As", 0.1142, 0.625, 0.1228], ["As", 0.3858, 0.875, 0.1228], ["As", 0.6142, 0.125, 0.1228], ["As", 0.8858, 0.375, 0.1228], ["As", 0.6142, 0.625, 0.1228], ["As", 0.8858, 0.875, 0.1228], ["Al", 0.9968, 0.9999, 0.0823], ["In", 0.2491, 0.2531, 0.0809], ["Al", 0.9944, 0.5037, 0.0808], ["In", 0.2563, 0.7446, 0.0827], ["Al", 0.505, 0.9978, 0.083], ["In", 0.7585, 0.2416, 0.0807], ["Al", 0.4977, 0.5032, 0.0836], ["In", 0.7521, 0.7442, 0.0802], ["As", 0.1076, 0.3749, 0.0397], ["As", 0.4091, 0.1404, 0.0415], ["As", 0.1164, 0.872, 0.0433], ["As", 0.397, 0.6288, 0.0396], ["As", 0.6152, 0.382, 0.0462], ["As", 0.9041, 0.1259, 0.0377], ["As", 0.5973, 0.8628, 0.0408], ["As", 0.897, 0.6347, 0.0376], ["Al", 0.9941, 0.3256, 0.9821], ["In", 0.2762, 0.9923, 0.0147], ["Al", 0.076, 0.7847, 0.9824], ["In", 0.2327, 0.5261, 0.0048], ["Al", 0.5373, 0.2578, 0.9993], ["In", 0.7555, 0.9857, 0.0132], ["Al", 0.469, 0.7561, 0.9866], ["In", 0.758, 0.4952, 0.0057], ["O", 0.7601, 0.718, 0.6756], ["O", 0.2442, 0.5545, 0.7301], ["B", 0.1638, 0.8494, 0.7573], ["O", 0.4338, 0.465, 0.7406], ["B", 0.5605, 0.36, 0.6399], ["O", 0.9502, 0.9995, 0.5516], ["O", 0.1979, 0.0511, 0.588], ["O", 0.861, 0.7776, 0.9137], ["O", 0.767, 0.2901, 0.8042], ["O", 0.5577, 0.9784, 0.458], ["O", 0.1113, 0.296, 0.7386], ["O", 0.088, 0.8863, 0.5805], ["O", 0.6295, 0.886, 0.9058], ["B", 0.9984, 0.5627, 0.7055], ["B", 0.4137, 0.2243, 0.6197], ["O", 0.3978, 0.7501, 0.6771], ["O", 0.2123, 0.7475, 0.7471], ["B", 0.0322, 0.3652, 0.8166], ["B", 0.6079, 0.4912, 0.9331], ["B", 0.6844, 0.4136, 0.5013], ["B", 0.4182, 0.2551, 0.7994], ["B", 0.3521, 0.5519, 0.7425], ["B", 0.3491, 0.665, 0.4772], ["O", 0.791, 0.2376, 0.9312], ["O", 0.3751, 0.5594, 0.8988], ["B", 0.2854, 0.1232, 0.5805], ["O", 0.7901, 0.5929, 0.4496], ["B", 0.5051, 0.9844, 0.5001], ["B", 0.8494, 0.0459, 0.542], ["B", 0.321, 0.4795, 0.4486], ["O", 0.2144, 0.4718, 0.4615], ["O", 0.034, 0.4223, 0.7834], ["O", 0.4324, 0.1601, 0.7871], ["B", 0.0831, 0.2351, 0.7077], ["B", 0.0495, 0.7581, 0.803], ["O", 0.5719, 0.0099, 0.5839], ["B", 0.7154, 0.9046, 0.8261], ["B", 0.3617, 0.8391, 0.5906], ["B", 0.7871, 0.2184, 0.7751], ["O", 0.9403, 0.758, 0.6494], ["O", 0.6407, 0.2861, 0.652], ["O", 0.5427, 0.6134, 0.6811], ["B", 0.2962, 0.8035, 0.9629], ["B", 0.5807, 0.8617, 0.7735], ["O", 0.3692, 0.9226, 0.4284], ["O", 0.9632, 0.6147, 0.9305], ["B", 0.4974, 0.3674, 0.5266], ["B", 0.6588, 0.6579, 0.7764], ["O", 0.947, 0.8426, 0.9699], ["O", 0.0626, 0.2228, 0.9564], ["O", 0.1294, 0.262, 0.6735], ["O", 0.943, 0.9517, 0.4446], ["B", 0.0451, 0.6261, 0.5278], ["O", 0.6053, 0.5556, 0.7698], ["B", 0.3295, 0.9437, 0.4658], ["O", 0.6695, 0.2121, 0.9828], ["O", 0.294, 0.3275, 0.8678], ["B", 0.9246, 0.8731, 0.6453], ["B", 0.8558, 0.8899, 0.4483], ["B", 0.8198, 0.3522, 0.8309], ["O", 0.3914, 0.6595, 0.5121], ["O", 0.4363, 0.2759, 0.5361], ["O", 0.6316, 0.1018, 0.4175], ["O", 0.6025, 0.4388, 0.8987], ["B", 0.3997, 0.5217, 0.9332], ["O", 0.0754, 0.8504, 0.7818], ["O", 0.7593, 0.6541, 0.7947], ["O", 0.504, 0.9185, 0.7529], ["B", 0.2824, 0.9528, 0.7159], ["O", 0.2598, 0.8911, 0.6847], ["O", 0.4026, 0.3586, 0.8124], ["B", 0.7993, 0.1412, 0.4853], ["B", 0.6739, 0.3697, 0.8792], ["O", 0.3478, 0.1033, 0.5493], ["B", 0.9831, 0.9349, 0.5813], ["O", 0.3465, 0.6998, 0.9601], ["B", 0.1134, 0.6825, 0.8612], ["B", 0.0321, 0.564, 0.9559], ["O", 0.7249, 0.1667, 0.6957], ["O", 0.7535, 0.4115, 0.8557], ["O", 0.1023, 0.6337, 0.9777], ["O", 0.8091, 0.8415, 0.8173], ["O", 0.6064, 0.6023, 0.4245], ["O", 0.2809, 0.8749, 0.5667], ["B", 0.7663, 0.2582, 0.9676], ["B", 0.8503, 0.9487, 0.7067], ["B", 0.3389, 0.8397, 0.6625], ["O", 0.7499, 0.8912, 0.7103], ["B", 0.1797, 0.3021, 0.8658], ["O", 0.4447, 0.7698, 0.5776], ["B", 0.5044, 0.6756, 0.5861], ["B", 0.447, 0.572, 0.5295], ["B", 0.1896, 0.9394, 0.5777], ["O", 0.1331, 0.7115, 0.8252], ["B", 0.5648, 0.5779, 0.6455], ["O", 0.51, 0.588, 0.561], ["O", 0.3729, 0.8792, 0.9813], ["O", 0.1323, 0.3283, 0.8319], ["O", 0.6604, 0.2521, 0.882], ["O", 0.7051, 0.4993, 0.9518], ["O", 0.9066, 0.5872, 0.6839], ["B", 0.8578, 0.8318, 0.9473], ["O", 0.3977, 0.933, 0.4952], ["O", 0.8028, 0.2327, 0.4609], ["O", 0.5013, 0.1075, 0.5065], ["O", 0.5843, 0.7686, 0.9574], ["O", 0.0317, 0.2454, 0.6109], ["O", 0.8765, 0.0188, 0.7358], ["O", 0.4435, 0.2975, 0.9652], ["O", 0.9166, 0.9411, 0.6761], ["B", 0.6811, 0.98, 0.8903], ["O", 0.0138, 0.7199, 0.8765], ["O", 0.7244, 0.9773, 0.8557], ["O", 0.7993, 0.3935, 0.4998], ["O", 0.9344, 0.3559, 0.8362], ["B", 0.6602, 0.1368, 0.7261], ["O", 0.5593, 0.0865, 0.7194], ["O", 0.6129, 0.7551, 0.7623], ["O", 0.3168, 0.4516, 0.9516], ["B", 0.2055, 0.0914, 0.4514], ["O", 0.0324, 0.4521, 0.9605], ["O", 0.2196, 0.9846, 0.4671], ["B", 0.5101, 0.7271, 0.6804], ["O", 0.0437, 0.5772, 0.4518], ["O", 0.3744, 0.0223, 0.7169], ["O", 0.2072, 0.9491, 0.7451], ["O", 0.4382, 0.4633, 0.5167], ["O", 0.8561, 0.1382, 0.5173], ["O", 0.3059, 0.5111, 0.8405], ["O", 0.9154, 0.9231, 0.6116], ["O", 0.1934, 0.6269, 0.8819], ["O", 0.2726, 0.7364, 0.4637], ["B", 0.9276, 0.1223, 0.7354], ["O", 0.2566, 0.2586, 0.9453], ["O", 0.843, 0.3258, 0.9872], ["O", 0.6717, 0.0911, 0.6364], ["O", 0.6914, 0.0742, 0.9119], ["B", 0.8361, 0.7371, 0.8037], ["B", 0.7002, 0.8068, 0.6896], ["B", 0.0541, 0.3935, 0.7474], ["B", 0.872, 0.6891, 0.6699], ["B", 0.1272, 0.5413, 0.4739], ["O", 0.5578, 0.6643, 0.6195], ["B", 0.6474, 0.0474, 0.4506], ["O", 0.1139, 0.1101, 0.4278], ["O", 0.5915, 0.4706, 0.6368], ["O", 0.4526, 0.3302, 0.6292], ["O", 0.7496, 0.0066, 0.5545], ["B", 0.7136, 0.1868, 0.9075], ["O", 0.7386, 0.0497, 0.4736], ["O", 0.6347, 0.4776, 0.4734], ["B", 0.146, 0.2479, 0.9323], ["O", 0.9469, 0.7064, 0.801], ["O", 0.5053, 0.5297, 0.948], ["O", 0.0738, 0.6483, 0.7133], ["O", 0.8947, 0.2033, 0.761], ["O", 0.6937, 0.1649, 0.7612], ["O", 0.3083, 0.2117, 0.6047], ["B", 0.4973, 0.5516, 0.7577], ["O", 0.5856, 0.9319, 0.5238], ["B", 0.2896, 0.5672, 0.8737], ["O", 0.6177, 0.908, 0.8063], ["B", 0.3336, 0.3991, 0.8402], ["B", 0.8391, 0.3452, 0.4678], ["O", 0.0094, 0.1465, 0.7096], ["O", 0.5856, 0.8141, 0.6844], ["O", 0.4785, 0.1296, 0.6246], ["O", 0.7542, 0.8789, 0.9582], ["O", 0.7717, 0.8258, 0.448], ["B", 0.6505, 0.8423, 0.9401], ["O", 0.3504, 0.8735, 0.627], ["O", 0.1892, 0.8387, 0.9565], ["O", 0.2831, 0.1748, 0.4545], ["O", 0.3892, 0.5762, 0.4524], ["B", 0.5772, 0.0773, 0.6145], ["B", 0.4296, 0.1606, 0.5301], ["O", 0.1218, 0.2577, 0.8948], ["B", 0.682, 0.5573, 0.4503], ["O", 0.6155, 0.363, 0.5264], ["O", 0.4144, 0.6365, 0.7604], ["B", 0.636, 0.9828, 0.5532], ["B", 0.1769, 0.651, 0.7305], ["O", 0.9684, 0.6783, 0.5426], ["O", 0.893, 0.3925, 0.4392], ["O", 0.3769, 0.4063, 0.4256], ["B", 0.0804, 0.2498, 0.6407], ["O", 0.0088, 0.4557, 0.719], ["B", 0.48, 0.0119, 0.732], ["B", 0.341, 0.3314, 0.9538], ["O", 0.1269, 0.5665, 0.5118], ["B", 0.9485, 0.7026, 0.9069], ["B", 0.6766, 0.1803, 0.661]]}, "definitions": "The barrier for holes is the channel's valence edge less the insulator's, and that for electrons is the insulator's conduction edge less the channel's. By our own rule, the glass's valence edge passes over one filled level for every 20 anions, which in oxides usually puts it 0.2 to 0.7 eV under the highest, and with nitrogen can put it further. Its conduction edge passes over up to as many empty levels that are spread over fewer than ten atoms.", "run_times": ["r²SCAN and HSE06 on the channel's crystal in our DFT code (8 atoms): 322 s on 16 vCPUs (Intel Xeon).", "melt, quench and vibrations of the glass with PET-MAD, 6 runs (130 atoms): 1,594 to 1,760 s each on 4 vCPUs (Intel Xeon).", "r²SCAN relaxation of the glass in our DFT code, 6 runs (130 atoms): 505 to 1,236 s each on 16 vCPUs (AMD EPYC, Intel Xeon).", "levels of the glass in our DFT code, once with HSE06 and twice with dielectric-dependent PBE0, 6 runs (130 atoms): 222 to 370 s each on 16 vCPUs (AMD EPYC, Intel Xeon).", "melt and quench of the insulator on the channel with PET-MAD, 10 runs (280 atoms): 725 to 1,945 s each on 16 vCPUs (AMD EPYC, Intel Xeon).", "r²SCAN relaxation of the stack in our DFT code, 10 runs (280 atoms): 270 to 1,037 s each on 16 vCPUs (AMD EPYC, Intel Xeon)."]}